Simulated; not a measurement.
{"what": "The least recoil energy that knocks H off a surface, as in sputtering and in the ion step of plasma atomic layer etching", "surface": "bare W(110), then modified (added H: 12 in the cell, or 14.2 per nm²)", "kick": "It's given to the H atom, along the outward normal.", "series": "Other records change the material, its ending, the modifier, its coverage, the kicked atoms or the angle.", "method": "Born–Oppenheimer molecular dynamics in plane-wave PAW DFT, with r²SCAN in VASP, a cutoff of 400 eV and no dipole correction. It has a shifted 2×2 mesh, Gaussian smearing of 0.2 eV, whose free energy it follows, and the PAW files H and W.", "search": "The kicked atoms are given one common velocity, and the rest start still, at 0 K. Velocity Verlet moves them on VASP's forces, with no thermostat and a time step that keeps each move under about 0.1 Å. As bonds stretch, the electrons are solved again from spin-polarised starts, and a lower state is taken. A trial near the threshold then goes back to about where that state became the lower. The energy that it still gains is added to the outward motion of the kicked atoms and their ligands. A trial ends once the leading atom has turned back, or has come clear, with whatever it carries, by 2.5 Å more than the covalent radii's sum and at least 4 Å, or by 0.8 Å less once it's over the whole slab and pulled by under 0.2 eV/Å. One that does neither in 1.6 ps or 700 steps, or that nears the slab's next image, counts as not leaving. One that is clear counts as leaving if it has energy to spare. That is its kinetic energy along the normal, less the binding that remains and the numerical drift of the total energy, of which a hot molecule, or one with atoms that weren't kicked, is charged only its rise's share. The binding comes from the slab and the fragment calculated apart, each neutral and as it stands. Kicks are tried until one that takes it off and one that doesn't lie within 6%. That assumes that a stronger kick never does less, which can fail where the atom runs into others or can take them with it. Where that seemed likely, a weaker kick was tried too.", "limits": "This is one site and one direction, and counts only the first flight. What leaves is taken to be neutral, and the electrons stay in their lowest state that was found. Their total spin is free to change, which a real flight may be too quick for, and would then cost more. There are no vibrations, which would spread the threshold, and no spin–orbit coupling, which would lower it for a heavy open-shell atom. It isn't the ion energy at which sputtering begins, since an ion passes on only part of its energy, and that has to be turned outwards.", "check_against_measurements": "Three thresholds in r²SCAN were checked against electron-beam damage. A threshold's largest part is the energy to free an atom, which was checked by 24 elements' cohesive energies, without zero-point or spin–orbit terms. In r²SCAN those are a mean of 0.36 eV (6%) off, and the differences between elements 0.51 eV (25%), of which 94% have the right sign. The three thresholds meet the marks that were set beforehand, but those differences miss theirs, of 20%, so a comparison between elemental solids is rough. Its bonds to other elements weren't checked.", "slab": "W₆₀H₁₂, over 85 Å². The slab was cut from the bulk crystal, with 5 atomic layers. The lowest 2 are held at the bulk's places. The modified layer is the lowest, in r²SCAN+rVV10 in our DFT code, of those that learned potentials proposed after 22,470 trial structures. A plasma leaves a layer that is less ordered, and often thicker. Its lattice is r²SCAN+rVV10's, from our DFT code. Its free atoms were relaxed in r²SCAN in VASP, to a largest force of 0.04 eV/Å.", "threshold_in_r²SCAN": {"eV": 3.21, "between_eV": [3.122, 3.294], "found": "as the middle of those two kicks, to within 2.7%", "the_H_leaves_just_above_it_as": "H", "ratio_to_the_frozen_removal_energy": 1.02}, "the_kicked_atoms": {"about": "In r²SCAN, before the kick. Bonds are judged by distance, up to 1.25 times the covalent radii's sum, but none is counted between a compound's cations, and only one for an H on a non-metal. Bader's charges scatter by about 0.1 e between like atoms.", "kicked_mass_Da": 1.0, "depth_of_the_H_under_the_highest_atom_Å": 0.0, "bonds_to_the_rest_Å": {"H–W": [1.9, 2.04, 2.04]}, "Bader_charges_e": {"the_kicked_H": -0.41, "mean_of_the_atoms_that_hold_it": {"W": 0.35}}}, "frozen_removal_energy": {"about": "The energy to take the kicked atoms far away with every atom frozen, theirs and the slab's, as single points on the r²SCAN structure. The slab and the free atoms are each neutral, and each the lowest that a few starting spins led to. The other methods start from r²SCAN's electronic states, and only rVV10 has long-range dispersion. Nothing relaxes, so it's more than a desorption energy.", "eV": {"r²SCAN": 3.13, "r²SCAN+rVV10": 3.17, "PBEsol": 3.24, "RPBE": 2.88}, "the_methods": "agree that it costs energy", "spread_eV": 0.36, "spread_%_of_r²SCAN's": 11.6, "moments_in_r²SCAN_μB": {"free H": 1, "the slab that is left": 0.0}}, "trials_in_r²SCAN": [{"kick_eV": 3.122, "outcome": "the H turned back", "after_fs": 44, "steps_calculated": 43, "highest_rise_Å": 2.49, "gained_by_changes_of_spin_state_eV": 0.04, "drift_of_the_total_energy_%_of_the_kick": -0.4}, {"kick_eV": 3.294, "outcome": "H leaves", "after_fs": 22, "steps_calculated": 35, "highest_rise_Å": 2.61, "kinetic_energy_along_the_normal_eV": 0.16, "binding_that_remains_eV": 0.09, "spare_eV": 0.08, "gained_by_changes_of_spin_state_eV": 0.04, "drift_of_the_total_energy_%_of_the_kick": -0.5}, {"kick_eV": 4.682, "outcome": "H leaves", "after_fs": 12, "steps_calculated": 34, "highest_rise_Å": 2.57, "kinetic_energy_along_the_normal_eV": 1.59, "binding_that_remains_eV": 0.09, "spare_eV": 1.51, "gained_by_changes_of_spin_state_eV": 0.02, "drift_of_the_total_energy_%_of_the_kick": -0.2}], "the_slowest_flight_that_left": {"about": "In r²SCAN, after the kick of 3.294 eV. The rise, the kinetic energy and the pull are along the normal, for the centre of mass of the kicked atoms with any ligands that hung on them, less any that have broken away. Their moment is that within the PAW spheres, which hold only part of it.", "columns": ["fs", "rise_Å", "kinetic_energy_eV", "the_cell's_potential_energy_eV", "pull_back_eV_per_Å", "moment_μB"], "rows": [[2.21, 0.54, 2.71, 0.57, 1.85, 0.0], [4.81, 1.06, 1.63, 1.63, 2.06, 0.0], [8.37, 1.58, 0.68, 2.55, 1.63, 0.0], [13.57, 2.07, 0.32, 2.88, 0.49, 0.33], [20.56, 2.53, 0.17, 3.03, 0.21, 0.36]], "hardest_pull_eV_per_Å": 2.11, "at_a_rise_of_Å": 0.89, "as_H_comes_clear": {"angle_from_the_normal_deg": 34, "kinetic_energy_of_its_sideways_motion_eV": 0.07, "kinetic_energy_of_the_slab_eV": 0.01, "largest_move_of_an_atom_of_the_slab_Å": 0.04}}, "least_energy_of_a_particle_that_could_give_the_kick": {"about": "By the kinematics of one elastic head-on collision, from the r²SCAN threshold. They hold only for one direct hit from behind the atom, as by an electron that has crossed a thin foil, and aren't thresholds for a plasma's ions.", "an_ion_eV": {"He": 4.99, "Ne": 17.7, "Ar": 33.4, "Kr": 68.3, "Xe": 106.0}, "an_electron_keV": 1.47}, "tests_of_the_method": {"The frozen removal energy in r²SCAN on a shifted 4×4 mesh": {"eV": 3.09, "difference_eV": -0.04, "difference_%": -1.2}, "The frozen removal energy in r²SCAN with harder or semicore PAW files at 600 eV": {"eV": 3.12, "difference_eV": -0.01, "difference_%": -0.3}}, "structure": {"about": "In Å, with atoms counted from 0.", "cell": [[10.485, 0.0, 0.0], [-3.813, 8.088, 0.0], [0.0, 0.0, 24.0]], "symbols": ["W", "W", "W", "W", "W", "W", "W", "W", "W", "W", "W", "W", "W", "W", "W", "W", "W", "W", "W", "W", "W", "W", "W", "W", "W", "W", "W", "W", "W", "W", "W", "W", "W", "H", "H", "H", "W", "W", "W", "W", "W", "W", "W", "W", "W", "H", "H", "H", "W", "W", "W", "W", "W", "W", "W", "W", "W", "H", "H", "H", "W", "W", "W", "W", "W", "W", "W", "W", "W", "H", "H", "H"], "positions": [[-0.477, 4.718, 2.0], [0.0, 7.414, 2.0], [1.43, 0.674, 2.0], [1.906, 3.37, 2.0], [2.383, 6.066, 2.0], [4.289, 2.022, 2.0], [4.766, 4.718, 2.0], [5.242, 7.414, 2.0], [6.672, 0.674, 2.0], [7.149, 3.37, 2.0], [-2.86, 6.066, 2.0], [-0.953, 2.022, 2.0], [0.953, 5.392, 4.235], [5.242, 0.0, 4.235], [2.86, 1.348, 4.235], [3.336, 4.044, 4.235], [3.813, 6.74, 4.235], [5.719, 2.696, 4.235], [6.196, 5.392, 4.235], [0.0, 0.0, 4.235], [8.102, 1.348, 4.235], [-1.906, 4.044, 4.235], [-1.43, 6.74, 4.235], [0.477, 2.696, 4.235], [2.382, 6.068, 6.477], [6.671, 0.676, 6.477], [5.242, 7.416, 6.478], [3.808, 6.75, 8.714], [8.098, 1.359, 8.714], [-0.004, 0.011, 8.714], [5.214, 7.471, 10.902], [-0.981, 2.079, 10.903], [1.402, 0.731, 10.903], [0.267, -0.567, 12.0], [4.079, 6.173, 12.0], [3.126, 0.781, 12.0], [4.288, 2.024, 6.478], [8.578, -3.368, 6.478], [7.148, 3.372, 6.477], [5.715, 2.707, 8.714], [10.004, -2.685, 8.714], [1.902, -4.033, 8.714], [7.121, 3.427, 10.903], [0.925, -1.965, 10.902], [3.308, -3.313, 10.902], [2.174, -4.611, 12.0], [5.986, 2.129, 12.0], [5.033, -3.263, 12.0], [7.625, 6.068, 6.478], [11.914, 0.676, 6.477], [10.484, 7.416, 6.477], [9.051, 6.751, 8.714], [13.34, 1.359, 8.714], [5.238, 0.01, 8.714], [10.457, 7.471, 10.903], [4.261, 2.079, 10.902], [6.644, 0.731, 10.902], [5.509, -0.567, 12.0], [9.323, 6.173, 12.0], [8.369, 0.781, 12.0], [9.531, 2.024, 6.477], [13.82, -3.368, 6.478], [12.39, 3.372, 6.478], [10.957, 2.706, 8.714], [15.247, -2.685, 8.714], [7.145, -4.033, 8.714], [12.363, 3.427, 10.903], [6.168, -1.965, 10.903], [8.55, -3.313, 10.903], [7.416, -4.611, 12.0], [11.229, 2.129, 12.0], [10.276, -3.263, 12.0]], "held_atoms": [0, 1, 2, 3, 4, 5, 6, 7, 8, 9, 10, 11, 12, 13, 14, 15, 16, 17, 18, 19, 20, 21, 22, 23], "kicked_atoms": [33], "direction_of_the_kick": [0, 0, 1], "moves_of_over_0.2_Å_by_the_end_of_the_trial_at_3.294_eV": {"H 33": [0.25, -0.56, 2.61]}}, "run_times": ["r²SCAN relaxation in VASP (72 atoms): 735 s on 32 vCPUs (Intel Xeon).", "single point in VASP (r²SCAN), 8 runs (71 to 72 atoms): 187 to 1,805 s each on 32 vCPUs (AMD EPYC, Intel Xeon).", "single points of a free atom or molecule in VASP, in several spin states (r²SCAN), 2 runs (1 atoms): 19 to 30 s each on 16 vCPUs (AMD EPYC, Intel Xeon).", "a leg of a r²SCAN trajectory in VASP, 4 runs (72 atoms): 1,045 to 4,960 s each on 32 vCPUs (AMD EPYC).", "single points in VASP (r²SCAN, r²SCAN+rVV10, PBEsol, RPBE), 2 runs (71 to 72 atoms): 379 to 456 s each on 32 vCPUs (AMD EPYC).", "single points of a free atom or molecule in VASP, in several spin states (r²SCAN, r²SCAN+rVV10, PBEsol, RPBE) (1 atoms): 44 s on 16 vCPUs (Intel Xeon).", "r²SCAN single point in VASP, with Bader's charges by critic2 (72 atoms): 238 s on 32 vCPUs (AMD EPYC)."]}